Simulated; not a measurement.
{"formula": "K2InCl3", "space_group": "Pmmn", "property": "Bader charges", "method": {"name": "r²SCAN+rVV10, with Bader's analysis of the density", "program": "our DFT code", "known_error": "In our tests on over 100 crystals, our DFT code's and VASP's mean charges of an element differed by 0.01 e in the median, and by about 0.3 e at most, in perchlorates, where our DFT code's match a calculation with all the electrons."}, "notes": ["A Bader charge is not an oxidation state: in a salt it's usually smaller, and in an alloy it also counts how the atoms share the space.", "Our own script averages the atoms' charges, and gives any maximum of the density on a bond between two like atoms of a non-metal or metalloid to those atoms.", "The remaining notes are on the crystal's structure and ground state.", "The gap of a halide in r²SCAN+rVV10 is typically 25 to 35% too narrow, by our tests."], "caution": "The crystal's structure or ground state is in some doubt; see the notes after the results.", "values": {"mean_charges_e": {"K": 0.85, "In": 0.74, "Cl": -0.81}, "mean_basin_volumes_Å3": {"K": 21.3, "In": 32.1, "Cl": 35.8}}, "structure": {"origin_choice": 2, "cell": {"a": 4.375, "b": 13.18, "c": 6.315}, "sites": [["K", "4e", 0.25, 0.5876, 0.243], ["In", "2a", 0.25, 0.25, 0.2972], ["Cl", "2a", 0.25, 0.25, 0.8648], ["Cl", "4e", 0.25, 0.5779, 0.747]], "relaxed_in": "r²SCAN+rVV10", "starting_structure": "a calculated one from the Alexandria database"}, "ground_state": {"method": "r²SCAN+rVV10", "program": "our DFT code", "energy_above_hull_meV_per_atom": 48, "magnetic_order": "none"}, "notes_on_the_results": {"notes": ["The remaining notes are on the crystal's structure and ground state.", "The crystal's relaxation moved far from the starting structure."]}, "run_times": {"this_property": ["Our DFT code, r²SCAN+rVV10 single point with Bader charges (12 atoms, 96 k-points): 27 s on 4 vCPUs (Intel Xeon)."]}}